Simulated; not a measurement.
{"formula": "HfAs2", "space_group": "Pnma", "property": "Seebeck coefficient against doping and temperature", "of": {"carriers": "electrons"}, "method": {"name": "Boltzmann equation at a constant relaxation time, on r²SCAN's bands with spin–orbit coupling", "program": "The DFT code and BoltzTraP2 26.3.1", "known_error": "In our tests on six undoped semimetals at 300 K, it had the wrong sign in four, and missed the measured coefficients by 9 to 177 μV/K. In later tests with the DFT code on ScAs and WSi₂, whose bands overlap by over 1 eV, it had the right signs, and missed their small coefficients by up to 7 μV/K. Our only test on a doped crystal whose bands overlap by over 0.1 eV in r²SCAN was Cu₃SbSe₄, which is really a semiconductor, and there it missed measured coefficients by up to 340 μV/K. Our checks add no k-points between the lines that a note describes, so a value can occasionally be off by several times what they show, above all where many bands cross near an edge, as in a supercell."}, "notes": ["Each mass is that of one parabolic band with as many electrons and the same conductivity or Seebeck coefficient. Those are of the electrons alone, and count the undoped crystal's own among them.", "The values without an axis are for grains of all orientations side by side.", "While one sign of carrier conducts, the coefficient depends on how the relaxation time changes with energy, and not on its length. The second set of values has scattering in proportion to the density of states, which in doped crystals missed measurements by more, nearly always falling short, and sometimes had the wrong sign. Among undoped semimetals it had the measured sign in CoSi, NbP, NbAs, TaAs and ScAs, but on r²SCAN's bands not in Fe₂VAl.", "Doping only moves the Fermi level in the static crystal's bands, which is crude at 10²¹ per cm³. Phonon drag and polarons are left out, and whether the crystal can be so doped or so heated isn't calculated."], "caution": "Some of these results are doubtful; see the notes after them.", "structure": {"cell": {"a": 6.801, "b": 3.697, "c": 8.975}, "sites": [["Hf", "4c", 0.2262, 0.25, 0.1618], ["As", "4c", 0.0816, 0.25, 0.8522], ["As", "4c", 0.1183, 0.25, 0.4579]], "relaxed_in": "r²SCAN", "starting_structure": "a calculated one from the Materials Project"}, "values": {"net_doping_per_cm3": [1e+18, 1e+19, 1e+20, 1e+21], "seebeck_coefficient_microvolt_per_K": {"300 K": [-12, -13, -16, -21], "600 K": [-12, -13, -19, -38], "900 K": [-10, -11, -17, -49]}, "seebeck_coefficient_with_scattering_by_density_of_states_microvolt_per_K": {"300 K": [12, 11, 4, 0], "600 K": [16, 15, 13, 0], "900 K": [20, 19, 18, 4]}, "seebeck_coefficient_by_axis_microvolt_per_K": {"a": {"300 K": [-39, -39, -37, -19], "600 K": [-54, -54, -55, -36], "900 K": [-58, -58, -60, -50]}, "b": {"300 K": [15, 14, 9, -23], "600 K": [27, 26, 19, -40], "900 K": [31, 30, 23, -47]}, "c": {"300 K": [-5, -6, -11, -23], "600 K": [0, -1, -9, -41], "900 K": [2, 1, -6, -49]}}, "conductivity_over_relaxation_time_1e18_per_ohm_m_s": {"300 K": [45, 46, 47, 72], "600 K": [50, 50, 51, 72], "900 K": [55, 55, 56, 73]}, "conductivity_over_relaxation_time_by_axis_1e18_per_ohm_m_s": {"a": {"300 K": [60, 61, 67, 120], "600 K": [63, 63, 68, 110], "900 K": [67, 67, 71, 110]}, "b": {"300 K": [53, 53, 52, 62], "600 K": [60, 60, 58, 66], "900 K": [69, 69, 68, 73]}, "c": {"300 K": [23, 23, 23, 36], "600 K": [26, 26, 26, 36], "900 K": [30, 30, 30, 37]}}, "undoped_seebeck_coefficient_microvolt_per_K": {"300 K": -12, "600 K": -12, "900 K": -10}, "undoped_seebeck_coefficient_with_scattering_by_density_of_states_microvolt_per_K": {"300 K": 12, "600 K": 16, "900 K": 20}, "undoped_seebeck_coefficient_by_axis_microvolt_per_K": {"a": {"300 K": -39, "600 K": -54, "900 K": -58}, "b": {"300 K": 15, "600 K": 27, "900 K": 31}, "c": {"300 K": -5, "600 K": 0, "900 K": 2}}, "undoped_conductivity_over_relaxation_time_1e18_per_ohm_m_s": {"300 K": 45, "600 K": 50, "900 K": 55}, "undoped_conductivity_over_relaxation_time_by_axis_1e18_per_ohm_m_s": {"a": {"300 K": 60, "600 K": 63, "900 K": 67}, "b": {"300 K": 53, "600 K": 60, "900 K": 69}, "c": {"300 K": 23, "600 K": 26, "900 K": 30}}, "undoped_carriers_of_each_sign_per_cm3": {"300 K": 2.5e+20, "600 K": 3e+20, "900 K": 3.7e+20}, "fermi_level_above_the_conduction_band_bottom_eV": {"300 K": [0.3, 0.3, 0.32, 0.47], "600 K": [0.29, 0.3, 0.31, 0.46], "900 K": [0.29, 0.29, 0.3, 0.45]}, "conductivity_mass_in_electron_masses": {"300 K": [0.45, 0.45, 0.45, 0.48], "600 K": [0.46, 0.46, 0.46, 0.51], "900 K": [0.49, 0.49, 0.49, 0.55]}, "seebeck_mass_in_electron_masses": {"300 K": [1.2, 1.2, 1.3, 1.3], "600 K": [1.2, 1.2, 1.2, 1.3], "900 K": [1.2, 1.2, 1.2, 1.3]}, "highest_power_factor_over_relaxation_time_1e10_W_per_m_K2_s": {"300 K": 3.2, "600 K": 10, "900 K": 17}, "doping_at_that_power_factor_per_cm3": {"300 K": 1e+21, "600 K": 1e+21, "900 K": 1e+21}, "seebeck_coefficient_at_that_power_factor_microvolt_per_K": {"300 K": -21, "600 K": -38, "900 K": -49}, "overlap_of_these_bands_eV": 0.57}, "ground_state": {"method": "r²SCAN", "program": "dft", "energy_above_hull_meV_per_atom": 0, "magnetic_order": "none"}, "notes_on_the_results": {"notes": ["The undoped crystal's own electrons and holes change the coefficient by 10 μV/K or more up to 10²¹ per cm³ at 300 K, up to 10²¹ at 600 K and up to 10²¹ at 900 K, and the second set's often at heavier doping and lower temperature too. Those values hang on the overlap, and on giving electrons and holes the same relaxation time. r²SCAN can close a real gap.", "The bands have an overlap of 0.57 eV, against an overlap of 0.56 eV without spin–orbit coupling. A narrow gap or an overlap can change much with the method, and these results with it.", "Within 0.3 eV of their bottom, the conduction bands have minima at Γ (one valley) and at a point near k = (0, 0.22, 0) (2 valleys, 0.24 eV higher). Here k is in the reciprocal axes of the conventional cell. Valleys with a barrier of under 15 meV between them count as one. Where two bands cross, the interpolation can make the crossing look like a valley.", "The sums count the calculated bands' states within 1.2 eV of the band edges, with BoltzTraP2's limit on the Fermi function's argument (fd._FD_XMAX) set to 60. For the second set, our script finds the mean squared velocity at each energy in bins of 0.005 meV, on up to eight randomly shifted k-meshes.", "BoltzTraP2 interpolated the bands from 1,464 k-points that symmetry leaves distinct, and misses further points near the edges by about 4 meV. The crystal's lattice planes lie up to 9.0 Å apart, so each k-point near a band edge was put on a line of 12 across the zone, at right angles to those planes. As a check, the sums were repeated with lines of half as many, and with a Fourier series that is smoother from one line to the next, and on a coarser mesh of the interpolated bands, each time with other random shifts. That changes the given tables of Seebeck coefficients and conductivities by 5% or less, with a coefficient's size taken as at least 86 μV/K and at most 500.", "If the real crystal has a gap, even HSE06 may leave it too narrow or closed, since the structure was relaxed without one, which can move the bonds that set it.", "The undoped values hang on the overlap, and the coefficient above all on the assumption that electrons and holes have the same relaxation time. At 300, 600 and 900 K the two sets disagree even in its sign, so the bands alone don't settle it.", "The highest power factor is sought among the dopings of 10¹⁷ to 10²¹ per cm³ that give the coefficient the carriers' own sign, and leave the Fermi level within 0.5 eV of the overlap. At 300, 600 and 900 K it is still rising at one of those limits. At 300, 600 and 900 K its coefficient is under 100 μV/K in size, so the carriers' own conduction of heat would leave a poor thermoelectric.", "The remaining notes are on the crystal's structure and ground state.", "Learned potentials relaxed some other structures of this formula and put them higher, and DFT didn't calculate them, so one may still be lower."]}, "run_times": {"this_property": ["r²SCAN+SOC single point with band energies, 6 runs (12 atoms, 240 k-points): from 40 s (bands at 40 k-points) to 74 s (bands at 127 k-points) on 16 vCPUs (AMD EPYC), summing to 6.0 min.", "r²SCAN+SOC single point with band energies, 5 runs (12 atoms, 240 k-points): from 67 s (bands at 160 k-points) to 4.2 min (bands at 161 k-points) on 16 vCPUs (Intel Xeon), summing to 13 min.", "BoltzTraP2, band interpolation and Boltzmann transport, 4 runs (12 atoms, 13 bands): from 36 s to 82 s (both of those: 1,464 irreducible k-points) on 4 vCPUs (AMD EPYC), summing to 4.0 min.", "BoltzTraP2, band interpolation and search for valleys (12 atoms, 13 bands, 669 irreducible k-points): 13 s on 4 vCPUs (AMD EPYC).", "Together these used 5.2 vCPU-hours."]}}